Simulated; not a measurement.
{"formula": "Ba3LaRhO6", "space_group": "R-3c", "property": "large polarons", "method": {"name": "r²SCAN, by Fröhlich's model and Feynman's solution of it, from the band masses, the Born charges and the vibrations at Γ", "program": "dft", "known_error": "In our tests on six simple semiconductors and halides, the electrons' coupling lay within 20% of the value that follows from measurements in five (listed by Devreese, arXiv:cond-mat/0004497) and was half of it in CuCl (whose measured phonon we took from memory), and holes, edges of d or f bands and compounds of Pb, Bi or Po weren't tested."}, "notes": ["Masses are in electron masses, at the polar phonons' energy from each band edge, and α is the Fröhlich coupling. The model leaves out short-range forces, which can trap a carrier whatever its α.", "Here k is in the reciprocal vectors of the cell that is given.", "The remaining notes are on the crystal's structure and ground state.", "In our tests on compounds of Rh, Ir, Pd, Pt or Au with oxygen or a halogen, the gap in r²SCAN was typically 30 to 50% narrower than HSE06's, which may itself be too wide."], "structure": {"cell": {"a": 10.356, "c": 11.926}, "sites": [["Ba", "18e", 0.3692, 0, 0.25], ["La", "6a", 0, 0, 0.25], ["Rh", "6b", 0, 0, 0], ["O", "36f", 0.0203, 0.1736, 0.3934]], "relaxed_in": "r²SCAN", "starting_structure": "a guess, made by putting other elements into another crystal's structure, and relaxing or resizing it with learned potentials"}, "values": {"electron_frohlich_coupling": 3.73, "electron_polaron_binding_meV": 182, "electron_polaron_mass_m_e": 4.8, "hole_frohlich_coupling": 5.41, "hole_polaron_binding_meV": 272, "hole_polaron_mass_m_e": null, "mean_longitudinal_polar_phonon_meV": 47}, "ground_state": {"method": "r²SCAN", "program": "dft", "energy_above_hull_meV_per_atom": 0, "magnetic_order": "none"}, "notes_on_the_results": {"notes": ["ε∞ is 4.79 and ε₀ is 17.2, and 1/ε∞ − 1/ε₀, as a mean over directions, is 0.151. The longitudinal polar modes that screen most lie between 24 and 66 meV.", "Electrons, at a point near k = (0.41, 0, 0.14): the conductivity mass is 1.8, and α uses ⟨√m⟩² = 2.0. Summed over the polar modes, α is 3.73, and with a mean phonon of 46 meV the length √(ħ/2mω) is 6.5 Å. The polaron is bound by 182 meV, and its mass is 4.8. With the band's anisotropy, the coupling adds to the polaron's mass, to first order, as α = 4.28 would in a round band. By direction and band, the masses run from about 0.91 to 4.1 or more, so one mass stands for them only roughly.", "Holes, at the zone-boundary point k = (0.5, 0.5, 0): the conductivity mass is 4.5, and α uses ⟨√m⟩² = 4.1. Summed over the polar modes, α is 5.41, and with a mean phonon of 46 meV the length √(ħ/2mω) is 4.5 Å. The polaron is bound by 272 meV, and its mass is 25. With the band's anisotropy, the coupling adds to the polaron's mass, to first order, as α = 6.15 would in a round band. By direction and band, the masses run from about 2.3 to 14 or more, so one mass stands for them only roughly. The polaron's mass counts as no value, since at so strong a coupling it rises steeply with any error in α, and the carrier may trap itself. Another valley at Γ, 0.14 eV further from the gap, is left out.", "Each band within 0.12 eV of an edge is calculated out to 0.4 Å⁻¹ from it, and interpolated smoothly between the calculated directions. The conductivity mass is from the carriers' mean squared speed in those bands, by Boltzmann's weights. Their kT is set to two fifths of the phonons' energy, so that a parabolic band's current would be carried at that energy.", "For the coupling and the range of masses, a band is taken as a parabola in each direction, which understates α and the polaron's mass where it flattens further out. Where it doesn't reach the phonons' energy, the parabola is fitted where it comes nearest to that, and is rough. In the coupling, a split-off band counts by its Boltzmann factor at 300 K, or is left out if it's over 0.04 eV away and flat in some direction. A polaron's mass is the conductivity mass times the factor that Feynman's whole solution gives for the ellipsoid that best fits its band."]}, "run_times": {"this_property": ["r²SCAN DFPT Γ-point phonons, permittivity and Born charges with their ground state (22 atoms, 54 k-points, further k-points of its own for the field's response): 72 s on 16 vCPUs (AMD EPYC).", "r²SCAN single point with band energies, 2 runs (22 atoms, 32 k-points): 16 s (bands at 197 k-points) and 17 s (bands at 105 k-points) on 16 vCPUs (AMD EPYC).", "r²SCAN single point with band energies, 4 runs (22 atoms, 32 k-points): from 11 s to 16 s (both of those: bands at 3 k-points) on 4 vCPUs (AMD EPYC), summing to 58 s.", "Together these used 32 vCPU-minutes."]}}